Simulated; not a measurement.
{"material": "amorphous Ge₃₂Te₄₀Se₂₈", "family": "selector and phase-change alloys", "design": {"base": "Ge", "second": "Te", "second_percent": 40, "third": "Se", "third_percent": 28, "fourth": null, "fourth_percent": 0}, "nominal_atomic_percent": {"Ge": 32.0, "Se": 28.0, "Te": 40.0}, "method": "One cell of this glass, which learned potentials quenched from the melt and DFT then relaxed. One cell's values scatter about the glass's. The melts were cooled under a load, which was chosen to bring six trial glasses near their measured densities. So fast a quench leaves more disorder than a real glass has, and the composition may really crystallise or unmix. VASP then calculated the cells in r²SCAN+rVV10 at one k-point, without spin. A cell counts as relaxed if no force is over 0.15 eV/Å. A learned potential proposes how the ions follow a strain or a field, and directions in which it slides are pinned. That can leave one cell's modulus a fifth too high. The moduli are Voigt's averages, an upper bound. Neighbours are counted within 0.4 Å of the sum of their covalent radii but not across four-membered rings, and their means are over the atoms. The mean bond length averages each kind of bond's median. The formation energy is from the elements' crystals and molecules, whose runs had their own cutoff and k-meshes, with no correction. The electrons' responses are plain r²SCAN's. The spectrum is of independent electrons on a finer mesh, with the empty bands raised by HSE06's shift. Tauc's line is fitted where α is 100,000 to 400,000 per cm. The index is at 1550 nm, from that spectrum alone. The index leaves out the defects' absorption, below the Tauc gap or under 0.25 eV in r²SCAN. A nearly gapless cell's index can be a fifth from the others'.", "check_against_measurements": {"summary": "Against measurements on chalcogenide films and glasses, this method's mean error, and its root-mean-square error in a change, were: density 3% low and 4% (32 cases, and 1 with no value); Young's modulus 14% low and 20% (32 cases); index 7% high and 11% (18 cases); dielectric constant κ 4% high and 24% (8 cases, and 2 with no value); Tauc gap 22% low and 29% (27 cases). Over amorphous materials of all sorts, they were 1% high and 2% for 50 bond lengths, and 1% high and 13% for 53 coordination numbers. Between like materials the Tauc gap did no better than predicting no change. There were too few cases to judge dielectric constant κ. No formation energy or thermal conductivity was compared.", "properties": {"density": {"bar": "met", "least_change_taken_as_resolved": "10%"}, "Young's modulus": {"bar": "missed, with an error in a change of 20%, against a bar of 13% and 44% for predicting no change", "least_change_taken_as_resolved": "22%"}, "refractive index": {"bar": "missed, with an error in a change of 11%, against a bar of 3.5% and 22% for predicting no change", "least_change_taken_as_resolved": "13%"}, "mean bond length": {"bar": "missed, with an error in a change of 2.7% among films, against a bar of 2% and 22% for predicting no change", "least_change_taken_as_resolved": "4%"}, "mean coordination number": {"bar": "missed, with an error in a change of 13% (15% among films), against a bar of 10% and 69% for predicting no change", "least_change_taken_as_resolved": "17%"}}, "failed": {"Tauc gap, between like materials": "an error in a change of 29%, against a bar of 9% and 24% for predicting no change"}}, "atoms_in_the_cell": {"Ge": 32, "Se": 28, "Te": 40}, "density_g_per_cm3": 5.033, "youngs_modulus_gpa": 20.903, "mean_coordination": 2.68, "mean_bond_length_angstrom": 2.551, "formation_energy_ev_per_atom": -0.052, "static_dielectric_constant": 22.583, "refractive_index": 3.73, "tauc_gap_ev": 0.74, "bulk_modulus_gpa": 17.221, "shear_modulus_gpa": 8.054, "electronic_dielectric_constant": 11.746, "hse06_gap_between_levels_at_gamma_ev": 0.902, "failures": [], "structure_from_the_learned_potential": {"cubic_cell_side_angstrom": 14.667, "positions_angstrom": {"Ge": [[4.299, 5.543, 10.559], [2.709, 6.663, 4.459], [10.867, 14.297, 5.054], [4.769, 8.405, 8.031], [10.709, 0.18, 10.819], [3.11, 0.482, 9.038], [8.528, 13.264, 2.482], [7.138, 10.045, 3.619], [12.936, 0.332, 13.904], [12.542, 0.679, 7.894], [14.426, 0.57, 10.723], [10.75, 10.086, 9.217], [2.191, 14.182, 12.794], [5.198, 2.304, 3.614], [6.509, 3.327, 12.307], [3.274, 0.568, 6.43], [8.771, 0.682, 13.814], [13.517, 5.58, 14.215], [14.49, 2.908, 1.928], [8.796, 1.257, 3.063], [0.624, 9.844, 5.079], [5.514, 6.746, 13.57], [14.593, 9.593, 8.776], [4.354, 8.424, 1.93], [2.901, 11.755, 9.963], [1.637, 3.154, 3.62], [12.285, 8.34, 6.234], [9.685, 6.143, 7.939], [6.268, 7.129, 6.264], [4.709, 12.218, 8.332], [5.032, 0.579, 0.259], [7.821, 4.245, 0.931]], "Se": [[2.747, 14.548, 0.392], [2.267, 8.398, 6.032], [3.542, 5.649, 12.825], [13.601, 6.479, 1.744], [1.117, 4.977, 5.069], [0.155, 11.165, 7.005], [5.468, 0.178, 2.579], [8.544, 2.133, 11.894], [1.383, 13.434, 9.195], [5.073, 2.864, 14.203], [3.611, 3.587, 2.389], [5.848, 6.656, 1.248], [13.363, 8.781, 4.171], [2.209, 7.459, 2.24], [9.554, 2.19, 0.854], [14.521, 13.444, 12.785], [5.355, 14.303, 9.283], [5.423, 3.435, 10.206], [13.02, 14.103, 5.949], [5.823, 7.312, 10.067], [10.713, 1.912, 4.374], [7.405, 5.532, 12.719], [4.872, 5.744, 4.822], [5.116, 2.013, 5.964], [3.507, 12.291, 12.214], [4.816, 9.617, 3.928], [10.872, 12.805, 3.245], [12.588, 13.683, 9.601]], "Te": [[14.421, 7.226, 12.398], [10.97, 5.215, 13.618], [2.591, 1.687, 11.413], [10.605, 9.906, 1.649], [7.825, 10.321, 1.098], [4.639, 10.432, 0.326], [9.354, 7.947, 9.817], [0.603, 3.618, 14.239], [7.377, 12.354, 4.749], [12.456, 2.156, 12.068], [14.487, 2.299, 8.343], [9.748, 6.159, 1.22], [14.159, 11.014, 1.344], [6.688, 13.743, 13.641], [10.725, 13.545, 13.681], [0.311, 4.813, 10.812], [3.697, 12.716, 5.977], [10.068, 1.568, 8.177], [0.78, 9.434, 14.141], [9.27, 11.975, 10.306], [6.531, 10.427, 8.238], [13.581, 0.485, 1.764], [12.937, 10.406, 10.622], [5.328, 9.156, 12.54], [8.211, 7.894, 4.562], [9.094, 13.835, 6.985], [8.907, 10.17, 12.432], [7.466, 4.995, 7.348], [2.209, 5.586, 8.997], [13.754, 7.276, 8.069], [2.132, 9.288, 10.133], [1.39, 11.574, 3.274], [7.49, 3.568, 3.662], [11.37, 9.583, 13.666], [12.488, 4.371, 2.715], [12.761, 4.238, 6.782], [1.394, 0.838, 4.687], [10.868, 10.471, 6.691], [10.883, 6.222, 5.533], [11.325, 4.476, 9.165]]}}, "structure_relaxed_by_dft": {"cubic_cell_side_angstrom": 14.706, "positions_angstrom": {"Ge": [[4.365, 5.568, 10.596], [2.774, 6.663, 4.566], [10.831, 14.195, 5.064], [4.745, 8.373, 8.167], [10.683, 0.111, 10.851], [3.079, 0.509, 9.066], [8.558, 13.206, 2.442], [7.289, 9.98, 3.55], [13.009, 0.387, 13.932], [12.546, 0.563, 7.932], [14.427, 0.688, 10.782], [10.85, 10.122, 9.174], [2.213, 14.227, 12.803], [5.186, 2.345, 3.664], [6.492, 3.336, 12.403], [3.262, 0.672, 6.493], [8.867, 0.684, 13.888], [13.408, 5.661, 14.182], [14.418, 3.133, 1.994], [8.774, 1.177, 3.129], [0.741, 9.894, 5.045], [5.47, 6.745, 13.625], [0.057, 9.535, 8.686], [4.366, 8.383, 1.964], [2.887, 11.806, 9.996], [1.578, 3.22, 3.648], [12.468, 8.278, 6.17], [9.776, 6.229, 7.95], [6.32, 7.194, 6.356], [4.704, 12.279, 8.399], [5.061, 0.631, 0.307], [7.91, 4.066, 0.952]], "Se": [[2.794, 14.588, 0.372], [2.405, 8.489, 6.056], [3.488, 5.668, 12.823], [13.638, 7.05, 1.369], [1.14, 5.022, 5.176], [0.252, 11.185, 6.989], [5.463, 0.211, 2.647], [8.499, 2.135, 11.96], [1.348, 13.495, 9.266], [4.975, 2.887, 14.236], [3.602, 3.63, 2.45], [5.839, 6.635, 1.258], [13.559, 8.763, 4.131], [2.242, 7.395, 2.341], [9.663, 2.132, 0.95], [14.584, 13.502, 12.826], [5.32, 14.358, 9.384], [5.451, 3.44, 10.272], [12.978, 13.986, 6.008], [5.921, 7.3, 10.134], [10.734, 1.765, 4.414], [7.374, 5.546, 12.79], [4.874, 5.696, 5.074], [5.137, 2.062, 6.03], [3.524, 12.325, 12.246], [4.961, 9.57, 3.924], [10.863, 12.668, 3.267], [12.663, 13.718, 9.771]], "Te": [[13.95, 6.939, 11.95], [10.832, 5.46, 13.671], [2.606, 1.737, 11.411], [10.755, 9.83, 1.468], [7.997, 10.354, 0.998], [4.546, 10.378, 0.342], [9.357, 8.059, 9.816], [0.609, 3.807, 14.381], [7.393, 12.302, 4.724], [12.472, 2.215, 12.149], [14.493, 2.204, 8.331], [9.642, 6.125, 1.336], [14.171, 11.334, 1.541], [6.757, 13.798, 13.815], [10.835, 13.542, 13.682], [0.489, 4.71, 10.807], [3.764, 12.861, 6.044], [10.081, 1.462, 8.196], [14.652, 9.22, 14.5], [9.349, 12.07, 10.184], [6.48, 10.446, 8.396], [13.44, 0.701, 1.768], [13.093, 10.394, 10.509], [5.274, 9.136, 12.589], [8.272, 7.807, 4.545], [9.044, 13.747, 6.988], [8.876, 10.363, 12.367], [7.558, 5.044, 7.384], [2.337, 5.638, 8.966], [13.971, 7.178, 7.973], [2.174, 9.313, 10.204], [1.604, 11.553, 3.204], [7.517, 3.546, 3.698], [11.553, 9.893, 13.458], [12.48, 4.687, 2.688], [12.755, 4.186, 6.703], [1.401, 0.867, 4.727], [11.017, 10.392, 6.617], [10.979, 6.172, 5.498], [11.379, 4.512, 9.132]]}}, "run_times": ["melt and quench on a learned NEP in LAMMPS, and an anneal on PET-MAD-S 1.6, 6 runs (100 atoms): 1,005 to 1,067 s each on 4 vCPUs (AMD EPYC).", "r²SCAN+rVV10 relaxation in VASP, 6 runs (100 atoms): 582 to 2,028 s each on 16 vCPUs (AMD EPYC, Intel Xeon).", "r²SCAN response to a field in VASP, 4 runs (100 atoms): 1,343 to 4,058 s each on 16 vCPUs (AMD EPYC, Intel Xeon).", "r²SCAN+rVV10 force constants in VASP, 4 runs (100 atoms): 549 to 784 s each on 16 vCPUs (AMD EPYC).", "r²SCAN+rVV10 elastic constants in VASP, 6 runs (100 atoms): 669 to 1,291 s each on 16 vCPUs (AMD EPYC, Intel Xeon).", "HSE06 levels in VASP, 4 runs (100 atoms): 179 to 266 s each on 16 vCPUs (AMD EPYC, Intel Xeon).", "r²SCAN optical spectrum in VASP, 4 runs (100 atoms): 446 to 829 s each on 16 vCPUs (AMD EPYC, Intel Xeon)."]}